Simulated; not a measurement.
{"formula": "BaPt2S3", "space_group": "P4_12_12", "property": "piezoelectric response", "method": {"name": "r²SCAN, from the Berry phases and stresses of strained cells, the Born charges and the vibrations at Γ, at 0 K", "program": "dft", "known_error": "In our tests of r²SCAN on three crystals like wurtzite, d₃₃ was 2 to 20% from the measured one, and a soft crystal's coefficients, or those whose electrons' and atoms' parts largely cancel, can be much further off."}, "notes": ["The coefficients are the independent ones of one domain, in Voigt's notation, with x along a and y in the plane of a and b. e is for a held strain, and d for a free crystal.", "The values leave out spin–orbit coupling.", "The remaining notes are on the crystal's structure and ground state.", "The gap in r²SCAN is typically 20 to 30% too narrow, by our tests."], "caution": "Some of these results are doubtful; see the notes after them.", "values": {"largest_longitudinal_e_C_per_m2": 0.0, "largest_longitudinal_d_pC_per_N": 0.0, "largest_shear_d_pC_per_N": 0.1, "size_of_hydrostatic_d_pC_per_N": 0.0, "largest_longitudinal_g_mV_m_per_N": 0.0, "largest_thickness_coupling_k2_percent": 0.0, "largest_shear_thickness_coupling_k2_percent": 0.0, "largest_clamped_film_e31f_C_per_m2": 0.0, "largest_harvesting_figure_GPa": 0.0, "e_C_per_m2": {"e14": 0.0}, "d_pC_per_N": {"d14": -0.1}, "elastic_constants_GPa": {"C11": 79.3, "C12": 68.5, "C13": 55.3, "C33": 132, "C44": 17.1, "C66": 7.1}}, "structure": {"cell": {"a": 6.815, "c": 12.387}, "sites": [["Ba", "4a", 0.1768, 0.1768, 0], ["Pt", "8b", 0.0062, 0.25, 0.3749], ["S", "4a", 0.7444, 0.7444, 0], ["S", "8b", 0.165, 0.256, 0.7461]], "relaxed_in": "r²SCAN", "starting_structure": "a measured one from the Crystallography Open Database"}, "ground_state": {"method": "r²SCAN", "program": "dft", "energy_above_hull_meV_per_atom": 0, "magnetic_order": "none"}, "notes_on_the_results": {"notes": ["Its symmetry allows a shear response alone, and no longitudinal one. Of e₁₄, +0.01 comes from the electrons with the atoms held, and −0.01 from the atoms' shifts.", "A plate's most nearly longitudinal thickness vibration has a coupling k² of under 0.1%, however the plate is cut. A shear thickness vibration's k² is under 0.1% in any cut.", "In a film that its substrate holds in the plane, the transverse coefficient e₃₁,f, which is the charge on its faces for a stretch in the plane, is up to 0.00 C/m² in size, with the film's normal along (x, y, z) = (0.40, 0.92, 0.03). The harvesting figure e₃₁,f²/ε is under 0.1 GPa.", "The largest shear coefficient of any cut is 0.1 pC/N in size, with the field along any direction normal to c, and the shear in the plane normal to the field. The crystal isn't polar, so an equal pressure on all sides gives no polarisation.", "No total e here reaches 0.1 C/m², and two programs' values can differ by 0.02 C/m², so e and the figures that follow from it are rough."]}, "run_times": {"this_property": ["r²SCAN DFPT Γ-point phonons, permittivity and Born charges with their ground state (24 atoms, 36 k-points, further k-points of its own for the field's response): 3.7 min on 16 vCPUs (AMD EPYC).", "r²SCAN single point with Berry-phase polarisation (24 atoms, 75 k-points): 3.3 min on 4 vCPUs (AMD EPYC).", "r²SCAN single point with Berry-phase polarisation, 4 runs (24 atoms, 75 k-points): 95 s to 3.3 min each on 16 vCPUs (AMD EPYC), summing to 8.7 min.", "Together these used 3.5 vCPU-hours."]}}